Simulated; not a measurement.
{"formula": "CeS2", "space_group": "P2_1/c", "property": "magnetic moments under pressure", "method": {"name": "r²SCAN, from cells of slightly less and more volume with the shape and atoms relaxed, at 0 K", "program": "dft", "known_error": "In our tests of r²SCAN on three strongly magnetic metals, the net moment's fall with pressure was within 12% of the measured one in two of them, but three times too small in YFe₂, and in 29 crystals whose d ln m/d ln V was 1 or more, another meta-GGA found no magnetic order in half, and typically differed by a factor of two in the rest."}, "notes": ["The remaining notes are on the crystal's structure and ground state.", "r²SCAN leaves the 4f electron of trivalent Ce at the Fermi level, which can make an insulator a metal. A partly filled 4f shell has several states in r²SCAN, and a calculation can end in one that is up to 0.1 eV per atom above the lowest.", "r²SCAN can give a metal moments that are too large, or that the real one lacks, and can choose the wrong order."], "caution": "The crystal's structure or ground state is in some doubt; see the notes after the results.", "structure": {"cell": {"a": 8.152, "b": 4.083, "c": 8.122, "beta": 90.15}, "sites": [["Ce", "4e", 0.2229, 0.2121, 0.3718], ["S", "4e", 0.1345, 0.7395, 0.1258], ["S", "4e", 0.4971, 0.6525, 0.3937]], "relaxed_in": "r²SCAN", "starting_structure": "a calculated one from the Materials Project"}, "values": {"log_moment_slope_with_log_volume": 0.12, "hydrostatic_bulk_modulus_GPa": 71.1}, "ground_state": {"method": "r²SCAN", "program": "dft", "energy_above_hull_meV_per_atom": 8, "magnetic_order": "ferromagnetic", "kind_of_order_is_decided_in_this_method": false}, "notes_on_the_results": {"notes": ["With 2% less and more volume (steps of 0.02 in ln V), and the shape and atoms relaxed, in the same magnetic order, the pressure changes by +1.48 and −1.36 GPa, which is a bulk modulus of 71.1 GPa. Each 1% of volume changes a by 0.27%, b by 0.35% and c by 0.39%, and the angles too.", "The integral of the spin density's size, which is 0.36 μB per atom, changes by −0.25% when squeezed and by +0.24% when stretched, so d ln m/d ln V is 0.12. The net moment doesn't change.", "The remaining notes are on the crystal's structure and ground state.", "The magnetic order is undecided, since the lowest states are too close to rank with confidence.", "The ground state's bands, in r²SCAN, touch or overlap only slightly, and that functional can close a real gap."]}, "run_times": {"this_property": ["r²SCAN relaxation in a fixed cell, 3 runs (12 atoms, 324 k-points, spin-polarised): from 4.7 min (1 step) to 7.2 min (5 steps) on 16 vCPUs (AMD EPYC), summing to 18 min.", "r²SCAN relaxation in a fixed cell, 4 runs (12 atoms, 324 k-points, spin-polarised): from 7.0 min (1 step) to 15 min (5 steps) on 32 vCPUs (AMD EPYC), summing to 50 min.", "r²SCAN relaxation in a fixed cell, with its SCF unconverged, 4 runs (12 atoms, 324 k-points, spin-polarised): 3.5 to 3.7 min each on 16 vCPUs (AMD EPYC), summing to 14 min.", "Together these used 35 vCPU-hours."]}}